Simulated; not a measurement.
{"material": "amorphous Al₀.₆P₀.₄O₁.₃₈N₀.₃₅ on GaN", "family": "amorphous insulators on GaN and silicon carbide", "design": {"channel": "GaN", "host": "Al", "guest": "P", "share": 0.4, "nitrogen": 0.2}, "what": "one periodic stack of amorphous Al₀.₆P₀.₄O₁.₃₈N₀.₃₅ and GaN(0001), with two interfaces", "formula": "Al27Ga120H18N137O69P18", "method": "Quenched from the melt with the learned potential PET-MAD, and partly relaxed in r²SCAN with the channel's inner planes held. The barriers use this stack's line-up, HSE06 edges for the channel, and dielectric-dependent PBE0 edges for the vibrating glass. The channel is two mirrored halves, whose backs are capped with hydrogen and face each other across a gap.", "check_against_measurements": {"summary": "Barriers for holes were compared with 18 photoemission values from three groups, mostly of simple oxides on GaN. A change of insulator within one group's values was 0.63 eV off, against 1.03 eV for predicting no change, but among the metal oxides alone it was hardly better than predicting no change. Barriers for electrons failed the same check (1.6 eV off, no better than no change), and oxynitrides, the interface's own dipole and the other properties are unchecked.", "properties": {"barrier for holes": {"bar": "missed, with an error in a change of 0.63 eV, where 0.5 was allowed and predicting no change gives 1.03", "least_change_taken_as_resolved": "0.65 eV"}}, "failed": {"barrier for electrons": "an error in a change of 1.63 eV, against a bar of 0.50 and 1.60 for predicting no change"}}, "known_limit": "Against 12 measured cases on GaN and SiC, ten of this method's conduction edges were within about 0.8 eV, as often high as low. MgO's was about 3 eV too low, and that of an oxide of Al and Ti 1.5 eV too high. So a change in the barrier for electrons between insulators was no better than predicting none.", "caveats": ["By our own rule, a cell is partly crystallised if its cations' strongest Bragg peak is over half a perfect crystal's. Glassy ones have 0.15 to 0.4 of it, and some lie between.", "The hybrid's gaps of these glasses can miss those of real films by about 2 eV either way. Silica's is 9.9 eV against a measured 8.9 (Afanas'ev and Stesmans, 2000), and MgO's barriers on GaN are 2.3 eV for holes and 0.1 for electrons, against a measured 1.2 and 2.8 (Supardan and colleagues, 2019)."], "against_photoemission": "This very pair wasn't compared. In the check's Al₂O₃ on GaN, the insulator's conduction edge over the channel's valence edge is 0.13 eV above the median of 3 series of measurements (whose values span 0.8 eV), and the barrier for holes is within 0.1 eV of the median of 2 series of measurements (whose values span 0.8 eV). In the check's Al₀.₆₄Ti₀.₃₆O₁.₆₈ on GaN, the insulator's conduction edge over the channel's valence edge is 1.55 eV above one group's measured value, and the barrier for holes is 0.66 eV above one group's measured value. Nitrogen moves the valence edge, and this design may miss by another amount.", "quench_ps": 14.1, "partly_crystallised": false, "strongest_bragg_peak_of_the_cations": 0.18, "barriers_ev": {"electrons": 3.257, "holes": 0.956}, "r2scan_gap_at_one_k_point_ev": 1.492, "largest_force_left_ev_angstrom": 0.138, "structure_from_learned_potential": {"lattice_angstrom": [[9.567, 5.524, 0.0], [-9.567, 5.524, 0.0], [0.0, 0.0, 46.613]], "sites_fractional": [["Ga", 0.9997, 0.4948, 0.6013], ["Ga", 0.1702, 0.8324, 0.5998], ["Ga", 0.0051, 0.9996, 0.5967], ["Ga", 0.166, 0.333, 0.6019], ["Ga", 0.3375, 0.6671, 0.6028], ["Ga", 0.335, 0.1642, 0.6007], ["Ga", 0.5091, 0.5031, 0.604], ["Ga", 0.6728, 0.8336, 0.6021], ["Ga", 0.5054, 0.9986, 0.6071], ["Ga", 0.6685, 0.3262, 0.6001], ["Ga", 0.8374, 0.6621, 0.5992], ["Ga", 0.8364, 0.1706, 0.6024], ["N", 0.1674, 0.6641, 0.5887], ["N", 0.3404, 0.9988, 0.5886], ["N", 0.1708, 0.1694, 0.5871], ["N", 0.3384, 0.4988, 0.59], ["N", 0.5065, 0.835, 0.5893], ["N", 0.5004, 0.3321, 0.5885], ["N", 0.6725, 0.6696, 0.5875], ["N", 0.837, 0.0021, 0.5886], ["N", 0.6665, 0.1595, 0.5883], ["N", 0.8354, 0.4948, 0.5862], ["N", 0.0022, 0.8304, 0.5866], ["N", 0.0016, 0.3312, 0.5866], ["Ga", 0.1667, 0.6656, 0.5464], ["Ga", 0.3358, 0.0002, 0.5466], ["Ga", 0.1683, 0.1686, 0.5455], ["Ga", 0.3346, 0.5, 0.5472], ["Ga", 0.501, 0.8346, 0.5472], ["Ga", 0.5002, 0.3339, 0.5465], ["Ga", 0.6667, 0.6671, 0.546], ["Ga", 0.8325, 0.0004, 0.5461], ["Ga", 0.6659, 0.1647, 0.5466], ["Ga", 0.8338, 0.4988, 0.5453], ["Ga", 0.0, 0.832, 0.545], ["Ga", 0.9999, 0.3328, 0.5457], ["N", 0.0, 0.5, 0.5325], ["N", 0.1667, 0.8333, 0.5325], ["N", 0.0, 0.0, 0.5325], ["N", 0.1667, 0.3333, 0.5325], ["N", 0.3333, 0.6667, 0.5325], ["N", 0.3333, 0.1667, 0.5325], ["N", 0.5, 0.5, 0.5325], ["N", 0.6667, 0.8333, 0.5325], ["N", 0.5, 0.0, 0.5325], ["N", 0.6667, 0.3333, 0.5325], ["N", 0.8333, 0.6667, 0.5325], ["N", 0.8333, 0.1667, 0.5325], ["Ga", 0.0, 0.5, 0.4905], ["Ga", 0.1667, 0.8333, 0.4905], ["Ga", 0.0, 0.0, 0.4905], ["Ga", 0.1667, 0.3333, 0.4905], ["Ga", 0.3333, 0.6667, 0.4905], ["Ga", 0.3333, 0.1667, 0.4905], ["Ga", 0.5, 0.5, 0.4905], ["Ga", 0.6667, 0.8333, 0.4905], ["Ga", 0.5, 0.0, 0.4905], ["Ga", 0.6667, 0.3333, 0.4905], ["Ga", 0.8333, 0.6667, 0.4905], ["Ga", 0.8333, 0.1667, 0.4905], ["N", 0.1667, 0.6667, 0.4768], ["N", 0.3333, 1.0, 0.4768], ["N", 0.1667, 0.1667, 0.4768], ["N", 0.3333, 0.5, 0.4768], ["N", 0.5, 0.8333, 0.4768], ["N", 0.5, 0.3333, 0.4768], ["N", 0.6667, 0.6667, 0.4768], ["N", 0.8333, 1.0, 0.4768], ["N", 0.6667, 0.1667, 0.4768], ["N", 0.8333, 0.5, 0.4768], ["N", 0.0, 0.8333, 0.4768], ["N", 1.0, 0.3333, 0.4768], ["Ga", 0.1667, 0.6667, 0.4348], ["Ga", 0.3333, 1.0, 0.4348], ["Ga", 0.1667, 0.1667, 0.4348], ["Ga", 0.3333, 0.5, 0.4348], ["Ga", 0.5, 0.8333, 0.4348], ["Ga", 0.5, 0.3333, 0.4348], ["Ga", 0.6667, 0.6667, 0.4348], ["Ga", 0.8333, 1.0, 0.4348], ["Ga", 0.6667, 0.1667, 0.4348], ["Ga", 0.8333, 0.5, 0.4348], ["Ga", 0.0, 0.8333, 0.4348], ["Ga", 1.0, 0.3333, 0.4348], ["N", 0.0, 0.5, 0.421], ["N", 0.1667, 0.8333, 0.421], ["N", 0.0, 0.0, 0.421], ["N", 0.1667, 0.3333, 0.421], ["N", 0.3333, 0.6667, 0.421], ["N", 0.3333, 0.1667, 0.421], ["N", 0.5, 0.5, 0.421], ["N", 0.6667, 0.8333, 0.421], ["N", 0.5, 0.0, 0.421], ["N", 0.6667, 0.3333, 0.421], ["N", 0.8333, 0.6667, 0.421], ["N", 0.8333, 0.1667, 0.421], ["Ga", 0.0, 0.5, 0.3791], ["Ga", 0.1667, 0.8333, 0.3791], ["Ga", 0.0, 0.0, 0.3791], ["Ga", 0.1667, 0.3333, 0.3791], ["Ga", 0.3333, 0.6667, 0.3791], ["Ga", 0.3333, 0.1667, 0.3791], ["Ga", 0.5, 0.5, 0.3791], ["Ga", 0.6667, 0.8333, 0.3791], ["Ga", 0.5, 0.0, 0.3791], ["Ga", 0.6667, 0.3333, 0.3791], ["Ga", 0.8333, 0.6667, 0.3791], ["Ga", 0.8333, 0.1667, 0.3791], ["N", 0.1667, 0.6667, 0.3653], ["N", 0.3333, 1.0, 0.3653], ["N", 0.1667, 0.1667, 0.3653], ["N", 0.3333, 0.5, 0.3653], ["N", 0.5, 0.8333, 0.3653], ["N", 0.5, 0.3333, 0.3653], ["N", 0.6667, 0.6667, 0.3653], ["N", 0.8333, 1.0, 0.3653], ["N", 0.6667, 0.1667, 0.3653], ["N", 0.8333, 0.5, 0.3653], ["N", 0.0, 0.8333, 0.3653], ["N", 1.0, 0.3333, 0.3653], ["H", 0.3333, 1.0, 0.3434], ["H", 0.1667, 0.1667, 0.3434], ["H", 0.3333, 0.5, 0.3434], ["H", 0.5, 0.8333, 0.3434], ["H", 0.6667, 0.6667, 0.3434], ["H", 0.6667, 0.1667, 0.3434], ["H", 0.8333, 0.5, 0.3434], ["H", 0.0, 0.8333, 0.3434], ["H", 1.0, 0.3333, 0.3434], ["Ga", 0.9998, 0.5075, 0.0015], ["Ga", 0.1649, 0.8347, 0.0025], ["Ga", 0.0048, 0.0064, 0.0027], ["Ga", 0.1702, 0.3336, 0.9998], ["Ga", 0.3372, 0.6744, 0.9998], ["Ga", 0.3282, 0.1658, 0.0016], ["Ga", 0.5102, 0.4976, 0.999], ["Ga", 0.6694, 0.8379, 0.9967], ["Ga", 0.502, 0.0154, 0.9969], ["Ga", 0.6521, 0.3417, 0.9966], ["Ga", 0.831, 0.668, 0.0012], ["Ga", 0.8335, 0.172, 0.0069], ["N", 0.1691, 0.6686, 0.0148], ["N", 0.3314, 0.9998, 0.0139], ["N", 0.166, 0.1713, 0.0166], ["N", 0.3403, 0.5046, 0.0108], ["N", 0.5063, 0.8458, 0.011], ["N", 0.4906, 0.327, 0.0161], ["N", 0.6667, 0.6739, 0.0136], ["N", 0.8319, 0.0033, 0.0138], ["N", 0.67, 0.1798, 0.0131], ["N", 0.8292, 0.4995, 0.0137], ["N", 0.9975, 0.8345, 0.0153], ["N", 0.004, 0.3403, 0.0126], ["Ga", 0.1676, 0.6672, 0.0563], ["Ga", 0.3336, 0.0004, 0.0557], ["Ga", 0.1674, 0.1674, 0.057], ["Ga", 0.3353, 0.5007, 0.0546], ["Ga", 0.502, 0.8361, 0.0543], ["Ga", 0.4993, 0.3325, 0.0565], ["Ga", 0.6665, 0.6677, 0.0554], ["Ga", 0.8325, 0.9982, 0.0563], ["Ga", 0.6648, 0.1687, 0.0556], ["Ga", 0.8315, 0.4991, 0.0555], ["Ga", 0.9995, 0.8329, 0.0565], ["Ga", 0.0024, 0.3356, 0.0562], ["N", 0.0, 0.5, 0.0694], ["N", 0.1667, 0.8333, 0.0694], ["N", 0.0, 0.0, 0.0694], ["N", 0.1667, 0.3333, 0.0694], ["N", 0.3333, 0.6667, 0.0694], ["N", 0.3333, 0.1667, 0.0694], ["N", 0.5, 0.5, 0.0694], ["N", 0.6667, 0.8333, 0.0694], ["N", 0.5, 0.0, 0.0694], ["N", 0.6667, 0.3333, 0.0694], ["N", 0.8333, 0.6667, 0.0694], ["N", 0.8333, 0.1667, 0.0694], ["Ga", 0.0, 0.5, 0.1114], ["Ga", 0.1667, 0.8333, 0.1114], ["Ga", 0.0, 0.0, 0.1114], ["Ga", 0.1667, 0.3333, 0.1114], ["Ga", 0.3333, 0.6667, 0.1114], ["Ga", 0.3333, 0.1667, 0.1114], ["Ga", 0.5, 0.5, 0.1114], ["Ga", 0.6667, 0.8333, 0.1114], ["Ga", 0.5, 0.0, 0.1114], ["Ga", 0.6667, 0.3333, 0.1114], ["Ga", 0.8333, 0.6667, 0.1114], ["Ga", 0.8333, 0.1667, 0.1114], ["N", 0.1667, 0.6667, 0.1252], ["N", 0.3333, 1.0, 0.1252], ["N", 0.1667, 0.1667, 0.1252], ["N", 0.3333, 0.5, 0.1252], ["N", 0.5, 0.8333, 0.1252], ["N", 0.5, 0.3333, 0.1252], ["N", 0.6667, 0.6667, 0.1252], ["N", 0.8333, 1.0, 0.1252], ["N", 0.6667, 0.1667, 0.1252], ["N", 0.8333, 0.5, 0.1252], ["N", 0.0, 0.8333, 0.1252], ["N", 1.0, 0.3333, 0.1252], ["Ga", 0.1667, 0.6667, 0.1672], ["Ga", 0.3333, 1.0, 0.1672], ["Ga", 0.1667, 0.1667, 0.1672], ["Ga", 0.3333, 0.5, 0.1672], ["Ga", 0.5, 0.8333, 0.1672], ["Ga", 0.5, 0.3333, 0.1672], ["Ga", 0.6667, 0.6667, 0.1672], ["Ga", 0.8333, 1.0, 0.1672], ["Ga", 0.6667, 0.1667, 0.1672], ["Ga", 0.8333, 0.5, 0.1672], ["Ga", 0.0, 0.8333, 0.1672], ["Ga", 1.0, 0.3333, 0.1672], ["N", 0.0, 0.5, 0.1809], ["N", 0.1667, 0.8333, 0.1809], ["N", 0.0, 0.0, 0.1809], ["N", 0.1667, 0.3333, 0.1809], ["N", 0.3333, 0.6667, 0.1809], ["N", 0.3333, 0.1667, 0.1809], ["N", 0.5, 0.5, 0.1809], ["N", 0.6667, 0.8333, 0.1809], ["N", 0.5, 0.0, 0.1809], ["N", 0.6667, 0.3333, 0.1809], ["N", 0.8333, 0.6667, 0.1809], ["N", 0.8333, 0.1667, 0.1809], ["Ga", 0.0, 0.5, 0.2229], ["Ga", 0.1667, 0.8333, 0.2229], ["Ga", 0.0, 0.0, 0.2229], ["Ga", 0.1667, 0.3333, 0.2229], ["Ga", 0.3333, 0.6667, 0.2229], ["Ga", 0.3333, 0.1667, 0.2229], ["Ga", 0.5, 0.5, 0.2229], ["Ga", 0.6667, 0.8333, 0.2229], ["Ga", 0.5, 0.0, 0.2229], ["Ga", 0.6667, 0.3333, 0.2229], ["Ga", 0.8333, 0.6667, 0.2229], ["Ga", 0.8333, 0.1667, 0.2229], ["N", 0.1667, 0.6667, 0.2366], ["N", 0.3333, 1.0, 0.2366], ["N", 0.1667, 0.1667, 0.2366], ["N", 0.3333, 0.5, 0.2366], ["N", 0.5, 0.8333, 0.2366], ["N", 0.5, 0.3333, 0.2366], ["N", 0.6667, 0.6667, 0.2366], ["N", 0.8333, 1.0, 0.2366], ["N", 0.6667, 0.1667, 0.2366], ["N", 0.8333, 0.5, 0.2366], ["N", 0.0, 0.8333, 0.2366], ["N", 1.0, 0.3333, 0.2366], ["H", 0.3333, 1.0, 0.2585], ["H", 0.1667, 0.1667, 0.2585], ["H", 0.3333, 0.5, 0.2585], ["H", 0.5, 0.8333, 0.2585], ["H", 0.6667, 0.6667, 0.2585], ["H", 0.6667, 0.1667, 0.2585], ["H", 0.8333, 0.5, 0.2585], ["H", 0.0, 0.8333, 0.2585], ["H", 1.0, 0.3333, 0.2585], ["O", 0.8398, 0.6158, 0.6382], ["O", 0.0802, 0.4236, 0.8494], ["O", 0.1636, 0.4584, 0.7638], ["P", 0.9255, 0.5627, 0.7316], ["O", 0.3683, 0.1033, 0.9068], ["P", 0.7059, 0.5421, 0.9426], ["O", 0.8268, 0.7855, 0.6898], ["O", 0.8936, 0.4616, 0.8311], ["P", 0.8772, 0.795, 0.7213], ["O", 0.2421, 0.6396, 0.9118], ["Al", 0.4173, 0.8282, 0.6627], ["O", 0.1599, 0.1567, 0.9185], ["N", 0.693, 0.9659, 0.7616], ["O", 0.6747, 0.946, 0.8251], ["O", 0.086, 0.9471, 0.8765], ["O", 0.2741, 0.2415, 0.8628], ["O", 0.1523, 0.8601, 0.6391], ["P", 0.1578, 0.1591, 0.9506], ["N", 0.651, 0.1818, 0.8098], ["Al", 0.0892, 0.073, 0.7051], ["P", 0.343, 0.3635, 0.721], ["P", 0.7387, 0.3625, 0.7556], ["Al", 0.5736, 0.2954, 0.8048], ["Al", 0.7334, 0.0657, 0.7943], ["O", 0.4541, 0.9932, 0.7422], ["O", 0.3232, 0.7022, 0.9616], ["N", 0.3953, 0.1754, 0.8148], ["O", 0.0225, 0.2358, 0.7368], ["Al", 0.2429, 0.6198, 0.7814], ["Al", 0.2425, 0.1189, 0.889], ["O", 0.9958, 0.4546, 0.6402], ["P", 0.4945, 0.6189, 0.8128], ["O", 0.8741, 0.6722, 0.8453], ["O", 0.0431, 0.5394, 0.7232], ["N", 0.5821, 0.5308, 0.642], ["P", 0.3689, 0.7364, 0.9301], ["N", 0.6496, 0.8938, 0.8811], ["O", 0.1499, 0.2907, 0.961], ["O", 0.1321, 0.8129, 0.9628], ["O", 0.9045, 0.209, 0.8026], ["O", 0.9816, 0.1438, 0.881], ["Al", 0.6504, 0.1703, 0.6655], ["O", 0.7128, 0.5071, 0.6816], ["O", 0.7975, 0.2171, 0.8627], ["O", 0.0172, 0.684, 0.9177], ["N", 0.6773, 0.3335, 0.6407], ["O", 0.5752, 0.2421, 0.6923], ["P", 0.1547, 0.9911, 0.6503], ["Al", 0.4703, 0.0561, 0.8244], ["O", 0.1256, 0.3188, 0.6413], ["O", 0.3471, 0.6884, 0.6408], ["N", 0.6111, 0.4608, 0.9694], ["O", 0.6156, 0.3599, 0.7697], ["O", 0.244, 0.2329, 0.7034], ["P", 0.0703, 0.5508, 0.8385], ["O", 0.2609, 0.7596, 0.7601], ["O", 0.7512, 0.4445, 0.9292], ["O", 0.2978, 0.3247, 0.7523], ["Al", 0.6323, 0.0508, 0.7372], ["O", 0.2493, 0.9853, 0.7654], ["O", 0.5706, 0.6971, 0.8418], ["P", 0.3423, 0.9182, 0.7657], ["Al", 0.0593, 0.8167, 0.85], ["O", 0.9867, 0.9455, 0.7304], ["Al", 0.6342, 0.056, 0.877], ["N", 0.8625, 0.687, 0.9579], ["O", 0.1745, 0.1958, 0.7989], ["O", 0.8471, 0.8725, 0.9109], ["O", 0.6479, 0.1642, 0.9079], ["Al", 0.8965, 0.1762, 0.7072], ["O", 0.5476, 0.6791, 0.6899], ["N", 0.9564, 0.7095, 0.7252], ["O", 0.6563, 0.6123, 0.9216], ["Al", 0.8812, 0.8707, 0.947], ["P", 0.4265, 0.6538, 0.7094], ["Al", 0.6565, 0.7845, 0.9151], ["Al", 0.6397, 0.784, 0.7594], ["O", 0.0162, 0.9933, 0.6385], ["N", 0.8521, 0.1755, 0.6444], ["O", 0.9417, 0.0662, 0.6882], ["O", 0.5206, 0.1096, 0.9638], ["O", 0.7116, 0.1042, 0.702], ["N", 0.0237, 0.0195, 0.9629], ["P", 0.7889, 0.5166, 0.8447], ["Al", 0.1303, 0.2825, 0.7705], ["O", 0.7519, 0.7411, 0.7412], ["O", 0.6075, 0.6726, 0.7899], ["O", 0.7132, 0.8419, 0.9576], ["N", 0.0994, 0.6669, 0.8611], ["O", 0.425, 0.8909, 0.9243], ["P", 0.6843, 0.86, 0.8499], ["Al", 0.7675, 0.3453, 0.901], ["O", 0.886, 0.4911, 0.765], ["O", 0.6693, 0.4573, 0.8238], ["O", 0.4789, 0.6966, 0.9237], ["O", 0.2949, 0.1742, 0.9632], ["Al", 0.9744, 0.2887, 0.8763], ["N", 0.5032, 0.4115, 0.7164], ["P", 0.0001, 0.3298, 0.6545], ["O", 0.281, 0.1256, 0.6397], ["Al", 0.822, 0.2685, 0.826], ["O", 0.4852, 0.0128, 0.8584], ["O", 0.9989, 0.5471, 0.9621], ["O", 0.1418, 0.9807, 0.6823], ["Al", 0.2193, 0.0523, 0.798], ["O", 0.1271, 0.9078, 0.8192], ["O", 0.4063, 0.9332, 0.7957], ["Al", 0.114, 0.4244, 0.7221], ["P", 0.6173, 0.3867, 0.7036], ["O", 0.7437, 0.4436, 0.8733], ["O", 0.1246, 0.598, 0.8089], ["O", 0.4225, 0.4627, 0.8188], ["Al", 0.3143, 0.28, 0.828], ["O", 0.4786, 0.699, 0.7402], ["N", 0.7581, 0.4311, 0.7241], ["O", 0.7376, 0.2264, 0.7532], ["O", 0.831, 0.8772, 0.8503], ["Al", 0.0822, 0.5948, 0.8976], ["Al", 0.8718, 0.0167, 0.6539], ["Al", 0.6757, 0.6989, 0.6658], ["O", 0.7248, 0.8513, 0.6431], ["N", 0.0026, 0.3402, 0.6882], ["Al", 0.477, 0.0735, 0.9272], ["O", 0.9561, 0.4091, 0.8999], ["Al", 0.9392, 0.9733, 0.8805], ["P", 0.6974, 0.4834, 0.6474], ["N", 0.3055, 0.4882, 0.7108], ["P", 0.0092, 0.6816, 0.9502], ["O", 0.3853, 0.6575, 0.8042], ["O", 0.3757, 0.7518, 0.6976], ["N", 0.5204, 0.003, 0.6484]]}, "structure_after_r2scan": {"lattice_angstrom": [[9.567, 5.524, 0.0], [-9.567, 5.524, 0.0], [0.0, 0.0, 46.613]], "sites_fractional": [["Ga", 0.9993, 0.4935, 0.6014], ["Ga", 0.1697, 0.8317, 0.6001], ["Ga", 0.0044, 0.9984, 0.597], ["Ga", 0.1663, 0.333, 0.6023], ["Ga", 0.3366, 0.6664, 0.6028], ["Ga", 0.3341, 0.163, 0.601], ["Ga", 0.5091, 0.5018, 0.6046], ["Ga", 0.6726, 0.8321, 0.6021], ["Ga", 0.5048, 0.997, 0.6074], ["Ga", 0.6681, 0.3242, 0.6007], ["Ga", 0.8365, 0.6596, 0.5996], ["Ga", 0.8372, 0.1694, 0.6022], ["N", 0.1665, 0.6634, 0.5886], ["N", 0.3395, 0.998, 0.5887], ["N", 0.1701, 0.1686, 0.5874], ["N", 0.3389, 0.4983, 0.5901], ["N", 0.5065, 0.8341, 0.5893], ["N", 0.5001, 0.3309, 0.5888], ["N", 0.6723, 0.6679, 0.5877], ["N", 0.8366, 0.0003, 0.5882], ["N", 0.6664, 0.1582, 0.5884], ["N", 0.8348, 0.4929, 0.5864], ["N", 0.001, 0.8289, 0.5868], ["N", 0.0025, 0.3309, 0.5865], ["Ga", 0.1664, 0.6656, 0.5465], ["Ga", 0.3357, 0.0001, 0.5467], ["Ga", 0.1682, 0.1687, 0.5457], ["Ga", 0.3346, 0.4999, 0.5474], ["Ga", 0.5011, 0.8347, 0.5473], ["Ga", 0.5, 0.3338, 0.5468], ["Ga", 0.6667, 0.6669, 0.5462], ["Ga", 0.8324, 0.0002, 0.5461], ["Ga", 0.6658, 0.1646, 0.5468], ["Ga", 0.8337, 0.4985, 0.5455], ["Ga", 0.9998, 0.8317, 0.5452], ["Ga", 0.0001, 0.3329, 0.5457], ["N", 0.0, 0.5, 0.5325], ["N", 0.1667, 0.8333, 0.5325], ["N", 0.0, 0.0, 0.5325], ["N", 0.1667, 0.3333, 0.5325], ["N", 0.3333, 0.6667, 0.5325], ["N", 0.3333, 0.1667, 0.5325], ["N", 0.5, 0.5, 0.5325], ["N", 0.6667, 0.8333, 0.5325], ["N", 0.5, 0.0, 0.5325], ["N", 0.6667, 0.3333, 0.5325], ["N", 0.8333, 0.6667, 0.5325], ["N", 0.8333, 0.1667, 0.5325], ["Ga", 0.0, 0.5, 0.4905], ["Ga", 0.1667, 0.8333, 0.4905], ["Ga", 0.0, 0.0, 0.4905], ["Ga", 0.1667, 0.3333, 0.4905], ["Ga", 0.3333, 0.6667, 0.4905], ["Ga", 0.3333, 0.1667, 0.4905], ["Ga", 0.5, 0.5, 0.4905], ["Ga", 0.6667, 0.8333, 0.4905], ["Ga", 0.5, 0.0, 0.4905], ["Ga", 0.6667, 0.3333, 0.4905], ["Ga", 0.8333, 0.6667, 0.4905], ["Ga", 0.8333, 0.1667, 0.4905], ["N", 0.1667, 0.6667, 0.4768], ["N", 0.3333, 1.0, 0.4768], ["N", 0.1667, 0.1667, 0.4768], ["N", 0.3333, 0.5, 0.4768], ["N", 0.5, 0.8333, 0.4768], ["N", 0.5, 0.3333, 0.4768], ["N", 0.6667, 0.6667, 0.4768], ["N", 0.8333, 1.0, 0.4768], ["N", 0.6667, 0.1667, 0.4768], ["N", 0.8333, 0.5, 0.4768], ["N", 0.0, 0.8333, 0.4768], ["N", 1.0, 0.3333, 0.4768], ["Ga", 0.1667, 0.6667, 0.4348], ["Ga", 0.3333, 1.0, 0.4348], ["Ga", 0.1667, 0.1667, 0.4348], ["Ga", 0.3333, 0.5, 0.4348], ["Ga", 0.5, 0.8333, 0.4348], ["Ga", 0.5, 0.3333, 0.4348], ["Ga", 0.6667, 0.6667, 0.4348], ["Ga", 0.8333, 1.0, 0.4348], ["Ga", 0.6667, 0.1667, 0.4348], ["Ga", 0.8333, 0.5, 0.4348], ["Ga", 0.0, 0.8333, 0.4348], ["Ga", 1.0, 0.3333, 0.4348], ["N", 0.0, 0.5, 0.421], ["N", 0.1667, 0.8333, 0.421], ["N", 0.0, 0.0, 0.421], ["N", 0.1667, 0.3333, 0.421], ["N", 0.3333, 0.6667, 0.421], ["N", 0.3333, 0.1667, 0.421], ["N", 0.5, 0.5, 0.421], ["N", 0.6667, 0.8333, 0.421], ["N", 0.5, 0.0, 0.421], ["N", 0.6667, 0.3333, 0.421], ["N", 0.8333, 0.6667, 0.421], ["N", 0.8333, 0.1667, 0.421], ["Ga", 0.0, 0.5, 0.3791], ["Ga", 0.1667, 0.8333, 0.3791], ["Ga", 0.0, 0.0, 0.3791], ["Ga", 0.1667, 0.3333, 0.3791], ["Ga", 0.3333, 0.6667, 0.3791], ["Ga", 0.3333, 0.1667, 0.3791], ["Ga", 0.5, 0.5, 0.3791], ["Ga", 0.6667, 0.8333, 0.3791], ["Ga", 0.5, 0.0, 0.3791], ["Ga", 0.6667, 0.3333, 0.3791], ["Ga", 0.8333, 0.6667, 0.3791], ["Ga", 0.8333, 0.1667, 0.3791], ["N", 0.1667, 0.6667, 0.3653], ["N", 0.3333, 1.0, 0.3653], ["N", 0.1667, 0.1667, 0.3653], ["N", 0.3333, 0.5, 0.3653], ["N", 0.5, 0.8333, 0.3653], ["N", 0.5, 0.3333, 0.3653], ["N", 0.6667, 0.6667, 0.3653], ["N", 0.8333, 1.0, 0.3653], ["N", 0.6667, 0.1667, 0.3653], ["N", 0.8333, 0.5, 0.3653], ["N", 0.0, 0.8333, 0.3653], ["N", 1.0, 0.3333, 0.3653], ["H", 0.3333, 1.0, 0.3434], ["H", 0.1667, 0.1667, 0.3434], ["H", 0.3333, 0.5, 0.3434], ["H", 0.5, 0.8333, 0.3434], ["H", 0.6667, 0.6667, 0.3434], ["H", 0.6667, 0.1667, 0.3434], ["H", 0.8333, 0.5, 0.3434], ["H", 0.0, 0.8333, 0.3434], ["H", 1.0, 0.3333, 0.3434], ["Ga", 0.9979, 0.5067, 0.0014], ["Ga", 0.1625, 0.833, 0.0022], ["Ga", 0.003, 0.0052, 0.0024], ["Ga", 0.1679, 0.3326, 0.9996], ["Ga", 0.3343, 0.6728, 0.9995], ["Ga", 0.3265, 0.1651, 0.0009], ["Ga", 0.5084, 0.4959, 0.9986], ["Ga", 0.6673, 0.8364, 0.9969], ["Ga", 0.4988, 0.0143, 0.9971], ["Ga", 0.6505, 0.3417, 0.9966], ["Ga", 0.8287, 0.6668, 0.0007], ["Ga", 0.8321, 0.1711, 0.0064], ["N", 0.1672, 0.6677, 0.0149], ["N", 0.3281, 0.9987, 0.0139], ["N", 0.1643, 0.1703, 0.0164], ["N", 0.3386, 0.5038, 0.0108], ["N", 0.5036, 0.8442, 0.0109], ["N", 0.4886, 0.3256, 0.0161], ["N", 0.6651, 0.6722, 0.0136], ["N", 0.8303, 0.0023, 0.0139], ["N", 0.6684, 0.1785, 0.0129], ["N", 0.8276, 0.4994, 0.0137], ["N", 0.9953, 0.8331, 0.0151], ["N", 0.0024, 0.3398, 0.0127], ["Ga", 0.1672, 0.6672, 0.0562], ["Ga", 0.3329, 0.0003, 0.0555], ["Ga", 0.1673, 0.1673, 0.0567], ["Ga", 0.3352, 0.5005, 0.0544], ["Ga", 0.5014, 0.8358, 0.0541], ["Ga", 0.4988, 0.3322, 0.0564], ["Ga", 0.6664, 0.6674, 0.0553], ["Ga", 0.8324, 0.9982, 0.0561], ["Ga", 0.6647, 0.1688, 0.0554], ["Ga", 0.8313, 0.4993, 0.0554], ["Ga", 0.9991, 0.8327, 0.0563], ["Ga", 0.0022, 0.3357, 0.0561], ["N", 0.0, 0.5, 0.0694], ["N", 0.1667, 0.8333, 0.0694], ["N", 0.0, 0.0, 0.0694], ["N", 0.1667, 0.3333, 0.0694], ["N", 0.3333, 0.6667, 0.0694], ["N", 0.3333, 0.1667, 0.0694], ["N", 0.5, 0.5, 0.0694], ["N", 0.6667, 0.8333, 0.0694], ["N", 0.5, 0.0, 0.0694], ["N", 0.6667, 0.3333, 0.0694], ["N", 0.8333, 0.6667, 0.0694], ["N", 0.8333, 0.1667, 0.0694], ["Ga", 0.0, 0.5, 0.1114], ["Ga", 0.1667, 0.8333, 0.1114], ["Ga", 0.0, 0.0, 0.1114], ["Ga", 0.1667, 0.3333, 0.1114], ["Ga", 0.3333, 0.6667, 0.1114], ["Ga", 0.3333, 0.1667, 0.1114], ["Ga", 0.5, 0.5, 0.1114], ["Ga", 0.6667, 0.8333, 0.1114], ["Ga", 0.5, 0.0, 0.1114], ["Ga", 0.6667, 0.3333, 0.1114], ["Ga", 0.8333, 0.6667, 0.1114], ["Ga", 0.8333, 0.1667, 0.1114], ["N", 0.1667, 0.6667, 0.1252], ["N", 0.3333, 1.0, 0.1252], ["N", 0.1667, 0.1667, 0.1252], ["N", 0.3333, 0.5, 0.1252], ["N", 0.5, 0.8333, 0.1252], ["N", 0.5, 0.3333, 0.1252], ["N", 0.6667, 0.6667, 0.1252], ["N", 0.8333, 1.0, 0.1252], ["N", 0.6667, 0.1667, 0.1252], ["N", 0.8333, 0.5, 0.1252], ["N", 0.0, 0.8333, 0.1252], ["N", 1.0, 0.3333, 0.1252], ["Ga", 0.1667, 0.6667, 0.1672], ["Ga", 0.3333, 1.0, 0.1672], ["Ga", 0.1667, 0.1667, 0.1672], ["Ga", 0.3333, 0.5, 0.1672], ["Ga", 0.5, 0.8333, 0.1672], ["Ga", 0.5, 0.3333, 0.1672], ["Ga", 0.6667, 0.6667, 0.1672], ["Ga", 0.8333, 1.0, 0.1672], ["Ga", 0.6667, 0.1667, 0.1672], ["Ga", 0.8333, 0.5, 0.1672], ["Ga", 0.0, 0.8333, 0.1672], ["Ga", 1.0, 0.3333, 0.1672], ["N", 0.0, 0.5, 0.1809], ["N", 0.1667, 0.8333, 0.1809], ["N", 0.0, 0.0, 0.1809], ["N", 0.1667, 0.3333, 0.1809], ["N", 0.3333, 0.6667, 0.1809], ["N", 0.3333, 0.1667, 0.1809], ["N", 0.5, 0.5, 0.1809], ["N", 0.6667, 0.8333, 0.1809], ["N", 0.5, 0.0, 0.1809], ["N", 0.6667, 0.3333, 0.1809], ["N", 0.8333, 0.6667, 0.1809], ["N", 0.8333, 0.1667, 0.1809], ["Ga", 0.0, 0.5, 0.2229], ["Ga", 0.1667, 0.8333, 0.2229], ["Ga", 0.0, 0.0, 0.2229], ["Ga", 0.1667, 0.3333, 0.2229], ["Ga", 0.3333, 0.6667, 0.2229], ["Ga", 0.3333, 0.1667, 0.2229], ["Ga", 0.5, 0.5, 0.2229], ["Ga", 0.6667, 0.8333, 0.2229], ["Ga", 0.5, 0.0, 0.2229], ["Ga", 0.6667, 0.3333, 0.2229], ["Ga", 0.8333, 0.6667, 0.2229], ["Ga", 0.8333, 0.1667, 0.2229], ["N", 0.1667, 0.6667, 0.2366], ["N", 0.3333, 1.0, 0.2366], ["N", 0.1667, 0.1667, 0.2366], ["N", 0.3333, 0.5, 0.2366], ["N", 0.5, 0.8333, 0.2366], ["N", 0.5, 0.3333, 0.2366], ["N", 0.6667, 0.6667, 0.2366], ["N", 0.8333, 1.0, 0.2366], ["N", 0.6667, 0.1667, 0.2366], ["N", 0.8333, 0.5, 0.2366], ["N", 0.0, 0.8333, 0.2366], ["N", 1.0, 0.3333, 0.2366], ["H", 0.3333, 1.0, 0.2585], ["H", 0.1667, 0.1667, 0.2585], ["H", 0.3333, 0.5, 0.2585], ["H", 0.5, 0.8333, 0.2585], ["H", 0.6667, 0.6667, 0.2585], ["H", 0.6667, 0.1667, 0.2585], ["H", 0.8333, 0.5, 0.2585], ["H", 0.0, 0.8333, 0.2585], ["H", 1.0, 0.3333, 0.2585], ["O", 0.8389, 0.6105, 0.6383], ["O", 0.0678, 0.4184, 0.8496], ["O", 0.1606, 0.4554, 0.7637], ["P", 0.9113, 0.5548, 0.7334], ["O", 0.3507, 0.0909, 0.9075], ["P", 0.7004, 0.5368, 0.942], ["O", 0.8165, 0.7772, 0.6908], ["O", 0.879, 0.455, 0.832], ["P", 0.8679, 0.7898, 0.7224], ["O", 0.238, 0.6366, 0.9108], ["Al", 0.4093, 0.8241, 0.6632], ["O", 0.153, 0.1578, 0.9183], ["N", 0.6813, 0.9613, 0.7629], ["O", 0.6533, 0.9353, 0.8262], ["O", 0.0727, 0.9403, 0.8765], ["O", 0.2568, 0.2331, 0.8629], ["O", 0.1516, 0.8602, 0.6393], ["P", 0.152, 0.1586, 0.9504], ["N", 0.6336, 0.1753, 0.811], ["Al", 0.0822, 0.0689, 0.7055], ["P", 0.3363, 0.3632, 0.7196], ["P", 0.722, 0.3556, 0.7571], ["Al", 0.5574, 0.2886, 0.8061], ["Al", 0.7179, 0.0581, 0.796], ["O", 0.4443, 0.9883, 0.7428], ["O", 0.3067, 0.6883, 0.9615], ["N", 0.3789, 0.1671, 0.8156], ["O", 0.0176, 0.2332, 0.7366], ["Al", 0.2304, 0.6147, 0.7817], ["Al", 0.2295, 0.1115, 0.8889], ["O", 0.9912, 0.4505, 0.64], ["P", 0.4786, 0.6116, 0.8134], ["O", 0.8616, 0.6668, 0.8461], ["O", 0.0256, 0.5266, 0.7252], ["N", 0.5825, 0.5308, 0.6428], ["P", 0.3603, 0.7291, 0.9305], ["N", 0.6329, 0.8847, 0.882], ["O", 0.1415, 0.288, 0.9611], ["O", 0.1271, 0.8095, 0.9628], ["O", 0.8843, 0.1967, 0.8064], ["O", 0.9641, 0.1353, 0.8811], ["Al", 0.6337, 0.1649, 0.667], ["O", 0.7142, 0.5006, 0.682], ["O", 0.7815, 0.2158, 0.865], ["O", 0.014, 0.681, 0.9176], ["N", 0.6714, 0.3289, 0.6413], ["O", 0.5621, 0.2372, 0.693], ["P", 0.1538, 0.9909, 0.6507], ["Al", 0.4542, 0.0487, 0.8253], ["O", 0.1304, 0.3258, 0.6416], ["O", 0.3416, 0.6874, 0.6406], ["N", 0.6072, 0.4573, 0.9693], ["O", 0.5962, 0.35, 0.7706], ["O", 0.2343, 0.2313, 0.7027], ["P", 0.0566, 0.5441, 0.8383], ["O", 0.2499, 0.7543, 0.7603], ["O", 0.746, 0.4397, 0.9288], ["O", 0.2978, 0.324, 0.7512], ["Al", 0.6238, 0.0478, 0.7384], ["O", 0.2374, 0.9796, 0.7653], ["O", 0.5541, 0.6871, 0.8427], ["P", 0.3309, 0.913, 0.7661], ["Al", 0.0476, 0.8095, 0.8501], ["O", 0.9792, 0.9409, 0.7305], ["Al", 0.6169, 0.0469, 0.8781], ["N", 0.8577, 0.6835, 0.9574], ["O", 0.1637, 0.191, 0.7978], ["O", 0.8375, 0.8675, 0.9107], ["O", 0.6331, 0.1565, 0.9089], ["Al", 0.89, 0.1731, 0.7072], ["O", 0.536, 0.685, 0.6883], ["N", 0.9449, 0.7023, 0.7269], ["O", 0.6504, 0.6075, 0.9214], ["Al", 0.8754, 0.8678, 0.9465], ["P", 0.4165, 0.653, 0.7092], ["Al", 0.6477, 0.7783, 0.9152], ["Al", 0.6289, 0.7801, 0.7603], ["O", 0.0164, 0.9937, 0.6386], ["N", 0.8586, 0.173, 0.6433], ["O", 0.9337, 0.0606, 0.6886], ["O", 0.5095, 0.1057, 0.9642], ["O", 0.7045, 0.1041, 0.7028], ["N", 0.019, 0.0166, 0.9625], ["P", 0.7754, 0.5113, 0.8453], ["Al", 0.1348, 0.2828, 0.7689], ["O", 0.7432, 0.74, 0.7422], ["O", 0.5911, 0.6654, 0.7904], ["O", 0.709, 0.8386, 0.958], ["N", 0.0889, 0.6617, 0.8607], ["O", 0.4171, 0.8845, 0.9258], ["P", 0.6663, 0.8508, 0.8507], ["Al", 0.7573, 0.3359, 0.9002], ["O", 0.8684, 0.4853, 0.7667], ["O", 0.6557, 0.4527, 0.8244], ["O", 0.4723, 0.6906, 0.9255], ["O", 0.2905, 0.1767, 0.9629], ["Al", 0.9633, 0.2833, 0.8762], ["N", 0.4963, 0.4158, 0.7139], ["P", 0.9988, 0.3273, 0.6543], ["O", 0.2807, 0.1249, 0.6401], ["Al", 0.802, 0.2602, 0.8277], ["O", 0.4692, 0.0048, 0.8593], ["O", 0.9932, 0.5438, 0.9622], ["O", 0.1388, 0.9795, 0.6827], ["Al", 0.2059, 0.0451, 0.7981], ["O", 0.1117, 0.9006, 0.8192], ["O", 0.3918, 0.9269, 0.7963], ["Al", 0.1056, 0.4215, 0.722], ["P", 0.6096, 0.3841, 0.7037], ["O", 0.7299, 0.4379, 0.8739], ["O", 0.1062, 0.5876, 0.8084], ["O", 0.4064, 0.4552, 0.8191], ["Al", 0.2984, 0.2719, 0.828], ["O", 0.4721, 0.697, 0.7396], ["N", 0.743, 0.4254, 0.7257], ["O", 0.7252, 0.222, 0.7545], ["O", 0.8131, 0.8687, 0.8505], ["Al", 0.0759, 0.59, 0.8972], ["Al", 0.8706, 0.0148, 0.654], ["Al", 0.6689, 0.6992, 0.6665], ["O", 0.7252, 0.8497, 0.6428], ["N", 0.9976, 0.3365, 0.688], ["Al", 0.4631, 0.0664, 0.9277], ["O", 0.9485, 0.405, 0.9001], ["Al", 0.9258, 0.9665, 0.8797], ["P", 0.6969, 0.4818, 0.6482], ["N", 0.2974, 0.4868, 0.7101], ["P", 0.0046, 0.6784, 0.95], ["O", 0.3699, 0.6519, 0.8053], ["O", 0.3595, 0.7473, 0.6979], ["N", 0.514, 0.9989, 0.6487]]}, "definitions": "The barrier for holes is the channel's valence edge less the insulator's, and that for electrons is the insulator's conduction edge less the channel's. By our own rule, the glass's valence edge passes over one filled level for every 20 anions, which in oxides usually puts it 0.2 to 0.7 eV under the highest, and with nitrogen can put it further. Its conduction edge passes over up to as many empty levels that are spread over fewer than ten atoms.", "run_times": ["r²SCAN and HSE06 on the channel's crystal (4 atoms): 11 s on 16 vCPUs (Intel Xeon).", "melt, quench and vibrations of the glass with PET-MAD, 6 runs (123 atoms): 1,930 to 3,199 s each on 4 vCPUs (AMD EPYC).", "r²SCAN relaxation of the glass in the DFT code, 4 runs (123 atoms): 199 to 381 s each on 16 vCPUs (Intel Xeon).", "levels of the glass in the DFT code, once with HSE06 and twice with dielectric-dependent PBE0, 4 runs (123 atoms): 286 to 351 s each on 16 vCPUs (Intel Xeon).", "r²SCAN relaxation of the glass in the DFT code, with no result, 2 runs: 347 to 522 s each on 16 vCPUs (Intel Xeon).", "melt and quench of the insulator on the channel with PET-MAD, 10 runs (299 atoms): 943 to 1,891 s each on 16 vCPUs (AMD EPYC, Intel Xeon).", "r²SCAN relaxation of the stack in the DFT code, 10 runs (389 atoms): 384 to 1,148 s each on 16 vCPUs (Intel Xeon)."]}